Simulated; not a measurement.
{"material": "amorphous SiO₂/largely crystalline HfO₂ with an oxide layer of 50% Ce and 50% Li", "family": "dipole layers between amorphous silica and largely crystalline hafnia", "design": {"dopant": "Li", "codopant": "Ce", "share": 50}, "added_cations_1e14_per_cm2": {"Ce": 3.63, "Li": 3.63}, "method": "Learned potentials made this structure. NEP89 quenched the two films, and PET-MAD relaxed them, and then, with every mass set to 25 u, melted the middle of the stack at 5000 K, held it at 3200 K for 4.5 ps, cooled it to 1400 K in 9 ps and then to 100 K, and relaxed it. r²SCAN at 500 eV (PAW, Γ point, dipole correction) then relaxed it for up to 12 steps, towards 0.12 eV/Å. Atoms tagged 0 stayed where the potentials put them, and those tagged 2 moved as one body. The undoped stacks' and crystalline oxides' values were calculated beforehand in the DFT code, with the same PAW files. A threshold shift is the vacuum step of a blank, which is the same stack with a layer of HfO₂, less this stack's.", "check_against_measurements": "This method missed its check: for six elements, differences between mean shifts were 0.32 V off, where 0.25 was allowed and predicting no change gives 0.44. That supports a large change's direction, and not its size. The other quantities are unchecked. No measured shift was compared for Ce. No measured shift was compared for Li.", "limits": "There is no silicon channel, gate metal or fixed charge, and the layer was put at the interface by hand. The potentials have no explicit long-range electrostatics. PET-MAD's energies favour large dipoles more than r²SCAN's do, so it probably exaggerates differences between layers. The slab's free faces can set its gap. The melt's height is fixed by an assumed volume for each oxide, which the added thickness mostly repeats.", "note": "This is one small glass. Its step scatters from glass to glass by 0.6 to 1.2 V, depending on the layer, so only the mean of many is a prediction. A state's shares are as the DFT code divides it among the atoms, and another division would give other shares.", "zero_of_the_shifts": "The blank only adds HfO₂ to HfO₂, which should shift nothing, yet its vacuum step lies 0.26 ± 0.05 V from that of the stack with no layer, for an unknown cause. So the zero of these shifts is unsure by about that much, and those from the blank were mostly more negative than the measured ones.", "threshold_shift_of_all_cells_V": {"mean": -0.729, "standard_error": 0.064, "cells": 121, "mean_from_the_stack_with_no_layer": -0.467}, "r2SCAN": {"vacuum_step_hafnia_less_silica_eV": -1.568, "slab_gap_eV": 1.605, "highest_filled_state_shares": {"O": 0.94, "Si": 0.0, "Hf": 0.05, "Li": 0.01, "Ce": 0.0}, "lowest_empty_state_shares": {"O": 0.05, "Si": 0.0, "Hf": 0.0, "Li": 0.0, "Ce": 0.95}, "threshold_shift_V": -0.122, "largest_force_left_eV_per_angstrom": 0.116, "dopants": {"Ce": {"effective_coordination_number": 4.93, "oxygen_bond_angstrom": 2.216, "share_of_its_oxygens_on_Si": 0.5, "share_of_its_oxygens_on_Hf": 0.5}, "Li": {"effective_coordination_number": 3.02, "oxygen_bond_angstrom": 1.948, "share_of_its_oxygens_on_Si": 0.54, "share_of_its_oxygens_on_Hf": 0.62}}, "Si_O_Si_bridges": 43, "oxygens_on_one_Si": 10, "O_O_bonds": 0}, "structure_from_the_learned_potentials": {"cell_angstrom": [10.5, 10.5, 28.0], "elements": "O O O O O O O O O Si O O Si Si O Si Si Si O O O O O O O Si O O O O O Si O O O O O O O O O O Si Si Si O Si O O O Si O O O Si Si O O Si Si Si O Si O Si Si O O Si O Si Si O Hf O O O O O O O Hf Hf O O O Hf Hf O Hf O O O Hf Hf O Hf O O O Hf O O O O O O Hf O O O O Hf O O Hf O Hf Hf O O O O Hf O Hf O O O O O Hf O Hf Hf O Hf Hf O Hf O Hf O O O O O O O O Li O Ce O O O Li Li Ce Ce Li Ce", "tags": "100100010010101110101101110110001101111000110010000000101110111110110000222121121221112121122211111112121211212221111122122112111222221221222122111111111111111111", "positions_angstrom": [[2.312, 1.635, 10.49], [7.977, 2.748, 6.691], [0.426, 9.484, 7.273], [1.137, 4.212, 14.342], [2.584, 2.646, 5.564], [4.185, 0.449, 6.025], [9.515, 9.741, 5.087], [1.561, 5.45, 9.689], [2.039, 4.202, 7.59], [7.746, 1.691, 7.887], [1.248, 1.391, 12.943], [6.371, 1.012, 7.43], [2.726, 0.681, 9.24], [0.568, 9.525, 5.647], [7.706, 6.042, 12.637], [5.279, 4.94, 9.479], [0.906, 5.985, 11.071], [9.56, 9.828, 8.061], [7.049, 10.249, 9.769], [1.297, 8.131, 5.15], [8.331, 6.104, 10.015], [4.352, 0.557, 9.484], [8.597, 4.931, 5.45], [8.1, 8.769, 11.881], [7.443, 2.252, 9.383], [2.545, 1.831, 12.105], [0.085, 3.268, 6.062], [10.076, 5.195, 11.56], [5.403, 6.097, 10.629], [8.351, 9.051, 7.306], [9.152, 0.88, 7.891], [5.559, 10.349, 6.683], [3.888, 0.989, 12.702], [7.737, 3.841, 11.361], [2.138, 6.81, 7.325], [1.998, 9.728, 9.468], [9.483, 9.374, 9.596], [6.288, 1.691, 11.87], [2.846, 3.389, 12.395], [9.245, 4.48, 8.033], [2.243, 1.184, 7.716], [7.773, 6.522, 7.401], [2.35, 4.611, 13.361], [4.59, 7.442, 11.014], [9.147, 3.828, 6.525], [1.614, 5.299, 5.267], [5.497, 1.09, 13.166], [8.038, 7.598, 5.064], [1.598, 0.23, 5.314], [6.657, 4.666, 8.66], [1.607, 3.85, 6.072], [4.051, 5.562, 8.583], [10.165, 6.702, 6.43], [6.602, 9.758, 5.543], [6.686, 2.788, 10.711], [1.216, 6.734, 5.99], [0.625, 7.582, 10.785], [5.276, 8.795, 10.539], [5.503, 9.895, 9.408], [2.69, 1.112, 6.146], [8.457, 5.301, 11.44], [3.12, 7.527, 10.353], [8.353, 9.859, 10.708], [2.021, 9.323, 12.045], [1.903, 8.585, 10.612], [8.066, 5.465, 8.581], [5.244, 3.529, 10.32], [9.087, 0.558, 11.509], [8.619, 6.443, 6.028], [5.19, 9.317, 7.915], [2.451, 5.576, 8.338], [8.099, 9.102, 5.694], [5.695, 4.155, 21.119], [4.226, 7.656, 22.506], [2.93, 2.409, 22.881], [6.885, 5.876, 19.279], [5.372, 9.405, 22.932], [5.897, 6.574, 14.793], [1.882, 5.956, 19.349], [8.225, 4.157, 20.929], [4.099, 3.245, 18.611], [6.812, 5.905, 21.41], [1.561, 2.408, 21.406], [5.976, 8.733, 16.519], [4.864, 6.449, 17.936], [9.708, 5.98, 18.928], [1.562, 9.407, 21.404], [2.208, 4.219, 18.551], [0.123, 2.405, 22.933], [0.527, 0.67, 18.728], [1.112, 9.294, 19.361], [2.931, 9.41, 22.879], [2.929, 5.911, 22.88], [4.225, 0.655, 22.509], [5.927, 4.325, 18.299], [1.787, 2.255, 19.322], [4.291, 5.964, 15.942], [3.741, 10.288, 15.584], [0.352, 3.966, 17.749], [0.44, 8.078, 17.046], [5.699, 0.113, 15.962], [2.975, 7.657, 20.922], [5.456, 0.818, 17.846], [5.37, 5.905, 22.931], [2.754, 0.2, 18.023], [8.18, 5.908, 22.885], [9.309, 9.945, 18.589], [3.931, 1.306, 19.048], [0.445, 4.158, 21.12], [7.728, 0.408, 16.675], [0.446, 7.658, 21.119], [0.124, 9.407, 22.932], [9.476, 7.657, 22.512], [6.714, 9.432, 19.299], [6.725, 2.5, 19.348], [10.011, 7.897, 18.868], [9.399, 1.971, 18.872], [2.097, 9.339, 16.553], [4.224, 4.155, 22.51], [8.226, 0.657, 20.927], [0.528, 0.252, 16.798], [8.182, 2.409, 22.886], [8.227, 7.656, 20.927], [9.32, 9.706, 16.282], [3.096, 7.695, 15.808], [6.813, 2.407, 21.411], [5.379, 4.313, 16.43], [9.274, 5.715, 15.295], [3.646, 5.167, 14.142], [2.975, 0.657, 20.923], [5.697, 0.657, 21.119], [9.478, 0.656, 22.51], [0.447, 0.657, 21.115], [1.561, 5.909, 21.406], [6.557, 7.746, 18.176], [5.372, 2.406, 22.936], [6.813, 9.407, 21.409], [7.626, 0.75, 18.692], [5.699, 7.656, 21.118], [9.475, 4.156, 22.513], [8.181, 9.409, 22.884], [9.11, 4.07, 18.842], [2.973, 4.157, 20.925], [0.123, 5.907, 22.934], [2.586, 5.045, 16.792], [4.623, 7.491, 12.622], [1.928, 5.829, 12.325], [8.982, 8.644, 14.628], [1.425, 9.387, 14.648], [5.758, 10.013, 13.692], [3.428, 6.998, 19.199], [9.642, 0.652, 14.693], [10.283, 10.144, 13.095], [5.834, 1.812, 14.583], [7.753, 3.982, 17.473], [8.394, 7.922, 17.51], [6.684, 3.369, 15.523], [0.374, 2.424, 14.287], [0.423, 5.651, 16.064], [3.412, 9.059, 13.753], [5.181, 5.666, 13.175], [7.197, 7.806, 13.724]]}, "structure_after_r2SCAN": {"cell_angstrom": [10.5, 10.5, 28.0], "elements": "O O O O O O O O O Si O O Si Si O Si Si Si O O O O O O O Si O O O O O Si O O O O O O O O O O Si Si Si O Si O O O Si O O O Si Si O O Si Si Si O Si O Si Si O O Si O Si Si O Hf O O O O O O O Hf Hf O O O Hf Hf O Hf O O O Hf Hf O Hf O O O Hf O O O O O O Hf O O O O Hf O O Hf O Hf Hf O O O O Hf O Hf O O O O O Hf O Hf Hf O Hf Hf O Hf O Hf O O O O O O O O Li O Ce O O O Li Li Ce Ce Li Ce", "tags": "100100010010101110101101110110001101111000110010000000101110111110110000222121121221112121122211111112121211212221111122122112111222221221222122111111111111111111", "positions_angstrom": [[2.456, 1.91, 10.382], [7.977, 2.748, 6.691], [0.426, 9.484, 7.273], [1.352, 4.577, 14.361], [2.584, 2.646, 5.564], [4.185, 0.449, 6.025], [9.515, 9.741, 5.087], [1.58, 5.506, 9.707], [2.039, 4.202, 7.59], [7.746, 1.691, 7.887], [1.353, 1.791, 12.792], [6.371, 1.012, 7.43], [2.736, 0.768, 9.252], [0.568, 9.525, 5.647], [7.665, 6.09, 12.603], [5.263, 4.947, 9.5], [0.921, 6.12, 11.054], [9.56, 9.828, 8.061], [7.055, 10.323, 9.812], [1.297, 8.131, 5.15], [8.332, 6.167, 9.988], [4.326, 0.439, 9.577], [8.597, 4.931, 5.45], [8.274, 8.915, 11.957], [7.498, 2.302, 9.349], [2.679, 2.18, 11.981], [0.085, 3.268, 6.062], [10.099, 5.332, 11.581], [5.23, 6.04, 10.736], [8.351, 9.051, 7.306], [9.152, 0.88, 7.891], [5.559, 10.349, 6.683], [3.965, 1.299, 12.602], [7.808, 3.917, 11.293], [2.138, 6.81, 7.325], [1.837, 9.939, 9.544], [9.469, 9.38, 9.594], [6.434, 1.775, 11.81], [3.01, 3.724, 12.318], [9.245, 4.48, 8.033], [2.243, 1.184, 7.716], [7.773, 6.522, 7.401], [2.54, 4.93, 13.315], [4.52, 7.495, 10.959], [9.147, 3.828, 6.525], [1.614, 5.299, 5.267], [5.558, 1.393, 13.101], [8.038, 7.598, 5.064], [1.598, 0.23, 5.314], [6.657, 4.666, 8.66], [1.607, 3.85, 6.072], [4.051, 5.562, 8.583], [10.165, 6.702, 6.43], [6.602, 9.758, 5.543], [6.759, 2.862, 10.653], [1.216, 6.734, 5.99], [0.623, 7.695, 10.736], [5.51, 8.601, 10.399], [5.545, 9.852, 9.411], [2.69, 1.112, 6.146], [8.479, 5.386, 11.417], [3.115, 7.754, 10.207], [8.396, 9.941, 10.705], [2.014, 9.456, 12.054], [1.873, 8.731, 10.615], [8.066, 5.465, 8.581], [5.274, 3.514, 10.293], [9.139, 0.725, 11.37], [8.619, 6.443, 6.028], [5.19, 9.317, 7.915], [2.451, 5.576, 8.338], [8.099, 9.102, 5.694], [5.852, 4.908, 20.999], [4.383, 8.409, 22.386], [3.087, 3.162, 22.761], [7.037, 6.589, 19.196], [5.529, 10.158, 22.812], [5.992, 7.188, 14.64], [2.062, 6.713, 19.214], [8.382, 4.91, 20.809], [4.247, 3.978, 18.486], [6.969, 6.658, 21.29], [1.718, 3.162, 21.286], [6.161, 9.312, 16.487], [5.048, 7.027, 17.781], [9.876, 6.697, 19.036], [1.72, 10.16, 21.284], [2.361, 4.96, 18.453], [0.281, 3.158, 22.813], [0.696, 1.401, 18.601], [1.27, 10.039, 19.243], [3.088, 10.163, 22.759], [3.086, 6.665, 22.76], [4.383, 1.409, 22.389], [6.094, 5.04, 18.16], [1.906, 3.023, 19.198], [4.464, 6.511, 15.796], [3.876, 10.798, 15.565], [0.491, 4.8, 17.598], [0.724, 8.585, 16.987], [5.804, 0.643, 15.892], [3.133, 8.41, 20.802], [5.58, 1.482, 17.749], [5.528, 6.658, 22.811], [2.864, 0.955, 17.916], [8.337, 6.662, 22.765], [9.473, 10.687, 18.401], [4.074, 2.039, 18.911], [0.602, 4.911, 21.0], [7.821, 1.162, 16.547], [0.604, 8.411, 20.998], [0.281, 10.16, 22.812], [9.634, 8.41, 22.392], [6.906, 10.163, 19.187], [6.904, 3.254, 19.205], [10.232, 8.575, 18.746], [9.569, 2.719, 18.719], [2.226, 9.979, 16.457], [4.382, 4.908, 22.39], [8.383, 1.41, 20.807], [0.717, 0.923, 16.665], [8.339, 3.162, 22.766], [8.384, 8.409, 20.807], [9.443, 10.546, 16.151], [3.228, 8.233, 15.591], [6.97, 3.161, 21.291], [5.548, 4.881, 16.287], [9.518, 6.559, 14.86], [3.836, 5.525, 14.063], [3.132, 1.411, 20.803], [5.855, 1.411, 20.999], [9.635, 1.409, 22.39], [0.604, 1.41, 20.995], [1.718, 6.662, 21.286], [6.781, 8.418, 18.145], [5.529, 3.159, 22.816], [6.971, 10.16, 21.289], [7.789, 1.483, 18.573], [5.857, 8.409, 20.998], [9.633, 4.91, 22.393], [8.338, 10.163, 22.764], [9.263, 4.823, 18.754], [3.13, 4.911, 20.805], [0.28, 6.661, 22.814], [2.723, 5.704, 16.655], [4.403, 7.74, 12.533], [1.967, 6.084, 12.294], [9.251, 9.314, 14.618], [1.579, 9.986, 14.586], [5.798, 10.381, 13.709], [3.628, 7.7, 19.087], [9.776, 1.317, 14.573], [10.411, 10.602, 12.992], [5.868, 2.265, 14.434], [7.955, 4.848, 17.357], [8.591, 8.562, 17.451], [6.607, 3.801, 15.248], [0.581, 2.785, 14.266], [0.672, 6.258, 15.838], [3.576, 9.415, 13.692], [5.431, 6.091, 13.039], [7.836, 7.838, 13.887]]}, "run_times": ["melt and quench of 2 cells with the learned potential PET-MAD, 64 runs (162 atoms): 2,129 to 5,358 s each on 4 vCPUs (AMD EPYC, Intel Xeon).", "r²SCAN relaxation, 128 runs (162 atoms): 332 to 5,263 s each on 16 vCPUs (AMD EPYC, Intel Xeon).", "HSE06 single point, 4 runs (162 atoms): 456 to 1,578 s each on 16 vCPUs (AMD EPYC, Intel Xeon)."]}